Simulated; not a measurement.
{"formula": "Y3Zn8", "space_group": "Immm", "property": "optical response and colour of a metal", "method": {"name": "r²SCAN", "program": "dft", "known_error": "In our tests on 21 metals, its reflectance near 633 nm missed the measured one by 4 percentage points in the median, but by 19 to 28 in copper, TiN and AuAl₂, and in an earlier test by 38 in VN."}, "notes": ["The spectrum is that of independent particles, without local fields or spin–orbit coupling. The free electrons' damping isn't calculated, but taken as 0.1 eV. The transitions between bands are smeared by 0.1 eV, and their lifetimes, which would smooth peaks and dips, are left out.", "A reflectance is a flat surface's at normal incidence, and the colour is that of its mirror reflection in daylight. They and ε are means over polarisations. The film is free-standing and has that mean ε, and the sunlight is AM1.5G. The sphere is far smaller than the wavelength, and a value for a range is a mean over photon energy. The dip is the lowest clear local minimum from 390 to 750 nm, and its place is only rough.", "The lowest plasmon is taken as the first energy at which ε₁ rises through zero with an ε₂ under 2, or under 5 if that zero is sharp. The strongest peak of energy loss can lie far higher. Over 8 eV ε₁ often grazes zero, so the plasmon can be many eV wide, and another zero could have counted. Its energy hasn't been tested against measurement."], "values": {"unscreened_plasma_energy_of_free_electrons_eV": 5.18, "least_unscreened_plasma_energy_over_polarisations_eV": 4.63, "polarisation_of_plasmon_and_onset": "along a", "lowest_plasmon_eV": 12.97, "interband_onset_eV": null, "reflectance_percent": {"450 nm": 36, "550 nm": 50, "633 nm": 65, "650 nm": 67}, "permittivity_at_633_nm": {"ε1": -8.2, "ε2": 8.2}, "dip_in_reflectance": {"wavelength_nm": 460, "reflectance_percent": 36}, "interband_ε2": {"0.5 eV": 76, "0.75 eV": 33, "1 eV": 24, "1.25 eV": 22, "1.5 eV": 14, "2 eV": 7.6, "3 eV": 8.1, "5 eV": 8.4}, "plasmonic_quality_−ε1/ε2_at_633_nm": 1.0, "colour_CIELAB": {"L*": 77, "a*": 8, "b*": 17, "C*": 18}, "sunlight_absorbed_by_an_opaque_piece_percent": 34, "daylight_through_a_10_nm_film_percent": 48, "width_of_hyperbolic_range_eV": 0.0, "absorption_of_a_small_sphere_in_water_um2_per_um3": {"400 to 700 nm": 27, "700 to 1350 nm": 4.6}, "mean_interband_ε2_from_800_to_2500_nm": 29}, "structure": {"cell": {"a": 3.658, "b": 4.312, "c": 26.441}, "sites": [["Y", "2a", 0, 0, 0], ["Y", "4j", 0.5, 0, 0.3543], ["Zn", "4i", 0, 0, 0.256], ["Zn", "4i", 0, 0, 0.4518], ["Zn", "4j", 0.5, 0, 0.0951], ["Zn", "4j", 0.5, 0, 0.1892]], "relaxed_in": "r²SCAN", "starting_structure": "a calculated one from the Alexandria database"}, "ground_state": {"method": "r²SCAN", "program": "dft", "energy_above_hull_meV_per_atom": 23, "magnetic_order": "none"}, "notes_on_the_results": {"notes": ["The free electrons' plasma energy is 5.18 eV (6.0 along a, 4.8 along b and 4.6 along c). The plasmon is given for light polarised along a, where the crystal conducts best. With the transitions between bands, the lowest plasmon lies at 12.97 eV, where that polarisation's ε₁ rises through zero and ε₂, with the free electrons' part, is 0.51.", "Up to 8 eV, the mean ε₂ of the transitions between bands has a local peak of 12 at 4.0 eV. For light polarised along a, the ε₂ of the transitions between bands is already over 1 at 0.3 eV, the lowest energy that is looked at, so no onset is given. A clear window, in which it stays under 1 just above the plasmon, is looked for only where the plasmon lies under 5 eV.", "At 633 nm, depending on the polarisation, it reflects 69% along a, 64% along b and 63% along c, a contrast of 6 points.", "Between 0.5 and 5 eV, a small sphere of it in water absorbs with its most prominent peak at 2.34 eV, where its cross-section for each volume is 34 μm² per μm³ and ε is −0.81 + 5.2i for the polarisation that absorbs most. By 5 eV that cross-section has risen further, to 66. The sphere's plasmon needs ε₁ near −3.5 and a small ε₂.", "From 2.40 eV to 4.12 eV, ε₁ is negative for one polarisation and positive for another. But to count as hyperbolic it has to be larger in size than ε₂ in both, and no such range is 0.05 eV wide. Within that stretch it comes nearest at 2.59 eV, where ε is −3.5 + 8.3i along a, 0.64 + 6.8i along b and 2.4 + 5.6i along c."]}, "run_times": {"this_property": ["r²SCAN single point with independent-particle optics (11 atoms, 288 k-points, 145 bands, k·p interpolation between the k-points): 2.5 min on 4 vCPUs (AMD EPYC)."]}}